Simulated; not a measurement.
{"formula": "SrPd2ZnGa", "space_group": "I-4m2", "property": "relaxed structure and formation energy", "method": {"name": "r²SCAN", "program": "dft", "known_error": "On alloys and other crystals with few anions or none in our tests, it missed measured formation enthalpies by 0.05 eV per atom and volumes by 1.5% on average. Its competing phases and elements may have used any of our builds. Put on one zero, their energies agreed within 0.13 meV per atom in nine of ten, but about one magnetic run in fifty ended in another state."}, "notes": ["A learned potential took the relaxation's first steps, and DFT finished it. No distortion of lower symmetry was looked for, except any that an order of spins or orbitals brings, so the crystal may be unstable against one.", "The hull is built from a list of measured and predicted phases of these elements, in the same method. Most of those were relaxed by a learned potential and then loosely by DFT, which in a few left the potential's cell as it was.", "In our tests the cohesive energies of 22 transition metals missed by 0.4 eV per atom on average, and a compound carries its elements' errors in proportion.", "The states at the Fermi level are averaged over about 0.1 eV."], "values": {"formation_energy_eV_per_atom": -0.627, "energy_above_hull_meV_per_atom": 66, "cohesive_energy_eV_per_atom": 3.49, "band_gap_eV": 0.0, "states_at_fermi_level_per_eV_per_atom": 0.39, "unenhanced_sommerfeld_coefficient_mJ_per_K2_per_mol_of_atoms": 0.92, "density_g_per_cm3": 7.2, "volume_Å3_per_atom": 20.09, "magnetic_order": "none", "dimensions_of_bonding": 3, "is_polar": false, "nearest_neighbours_Å": {"Pd–Ga": 2.53, "Pd–Zn": 2.53, "Sr–Pd": 3.35}, "neighbours": {"Sr": "8 Pd at 3.35 Å, 4 Zn at 3.45 Å and 4 Ga at 3.45 Å", "Pd": "2 Zn at 2.53 Å, 2 Ga at 2.53 Å, 1 Pd at 2.73 Å and 4 Sr at 3.35 Å", "Zn": "4 Pd at 2.53 Å, 4 Ga at 3.06 Å and 4 Sr at 3.45 Å", "Ga": "4 Pd at 2.53 Å, 4 Zn at 3.06 Å and 4 Sr at 3.45 Å"}, "lowest_mixture_of_other_formulas": [{"formula": "SrPd3Ga2", "space_group": "P6/mmm", "share_of_atoms": 0.4, "formation_energy_eV_per_atom": -0.812, "structure_is_from": "OQMD"}, {"formula": "SrPd2Zn3", "space_group": "P6/mmm", "share_of_atoms": 0.4, "formation_energy_eV_per_atom": -0.558, "structure_is_from": "OQMD"}, {"formula": "SrPdGa", "space_group": "P2_1/c", "share_of_atoms": 0.2, "formation_energy_eV_per_atom": -0.72, "structure_is_by_analogy": true}], "energy_above_that_mixture_meV_per_atom": 66}, "structure": {"cell": {"a": 4.325, "c": 10.741}, "sites": [["Sr", "2a", 0, 0, 0], ["Pd", "4e", 0, 0, 0.3731], ["Zn", "2c", 0, 0.5, 0.25], ["Ga", "2d", 0, 0.5, 0.75]], "relaxed_in": "r²SCAN", "before_relaxation": {"source": "a calculated one from the Alexandria database", "space_group": "I-4m2", "cell": {"a": 4.37, "c": 10.838}, "sites": [["Sr", "2a", 0, 0, 0], ["Pd", "4e", 0, 0, 0.374], ["Zn", "2c", 0, 0.5, 0.25], ["Ga", "2d", 0, 0.5, 0.75]]}}, "notes_on_the_results": {"notes": ["The formation energy is relative to fcc Sr (ferromagnetic in r²SCAN, unlike the real metal; the moments lower that metal by about 8 meV per Sr atom), fcc Pd (ferromagnetic in r²SCAN, unlike the real metal; the moments lower that metal by about 10 meV per Pd atom), hcp Zn and α-Ga.", "Another structure of this formula, one from our own calculations in space group P4/nmm, lies 63 meV per atom below the crystal. That structure has a formation energy of −0.689 eV per atom and 19.7 Å³ per atom, and is listed with 10 atoms in its primitive cell. On its own mesh of k-points, that structure's gap is zero in r²SCAN.", "No lower state came from starting with parallel spins."]}, "run_times": {"relaxation_and_ground_state": ["The learned potential PET-MAD, first guess at the structure, which DFT may not use (5 atoms): 14 s on 4 vCPUs (Intel Xeon).", "r²SCAN single point, 5 runs (5 atoms): from 7 s (400 k-points, light settings) to 14 s (400 k-points, spin-polarised, light settings) on 4 vCPUs (AMD EPYC), summing to 57 s.", "r²SCAN relaxation (5 atoms, 400 k-points, 5 steps): 15 s on 4 vCPUs (AMD EPYC).", "r²SCAN single point with band energies (5 atoms, 512 k-points, bands at 199 k-points): 27 s on 4 vCPUs (AMD EPYC).", "Together these used 7.5 vCPU-minutes."]}}